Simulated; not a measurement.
{"formula": "Ca5Ga2As6", "space_group": "Pbam", "property": "point defect", "of": {"defect": "Ca vacancy", "site": ["Ca", "4g", 0.175, 0.5145, 0]}, "method": {"name": "r²SCAN supercell at one k-point, searched from several starting structures in PBEsol, corrected for its size, and set against HSE06's band edges", "program": "VASP 6.6.1, with our DFT code for the band edges and the permittivity, and pydefect 0.10.1 for the correction"}, "notes": ["Charges from +2 to −2 were calculated, in a supercell of 78 atoms whose images lie 11.4 Å apart. There, at one mean-value k-point, away from Γ, VASP relaxed twelve defect structures with PBEsol, and then, with r²SCAN, the best at each charge that the defect held. A relaxation stops, often at its first step in the second functional, once it is predicted to gain under 4 meV more in the first or 8 meV in the second, and that gain is counted. One that runs out of steps may have up to 50 meV left. The size correction (after Kumagai and Oba) uses a static permittivity of 15.6 to 19.2 by axis, from our DFT code's perturbation theory with r²SCAN. That functional gives this crystal a direct gap of only 0.39 eV, so the permittivity is a rough one, from a coarse k-mesh that avoids the points of high symmetry. Of three sites it is on the one that is lowest at a charge of 0, by 0.06 and 0.09 eV in PBEsol. Its other charges were started only there, and on another site its levels may differ.", "Two or more of the vacancy's holes can bond the anions around it in many ways, and the search began from few of those. In our tests on cations' vacancies a wider one lowered some states by over 1 eV, and changed the stable charges of 25 of 38, mostly by adding a positive one low in the gap. So at the charges that hold that many holes the energy may be too high, and a stable charge or a level may be missing or wrong. Whether a charge more positive than −1 is stable isn't known, since that turns on an energy that this method can't give."], "caution": "Some of these results are doubtful; see the notes after them.", "values": {"host_band_gap_eV": 0.7, "stable_charges": [-1, -2], "further_charges_may_be_stable": true, "transition_levels": [{"charges": "-1/-2", "above_valence_band_eV": null, "below_conduction_band_eV": null}], "formation_energy_with_fermi_level_at_valence_band_top_eV": {"-1": null, "-2": 1.82}, "formation_energy_with_fermi_level_in_mid_gap_eV": 1.12, "growth_for_these_energies": {"favours_the_defect": "most", "chemical_potentials_from_elements_at_0_K_eV": {"Ca": -2.54}, "in_equilibrium_with": ["solid CaAs₃ from the Materials Project", "solid GaAs from the Materials Project"]}, "opposite_growth": {"chemical_potentials_from_elements_at_0_K_eV": {"Ca": -2.13}, "in_equilibrium_with": ["solid Ca₃GaAs₃ from the Materials Project"], "adds_to_formation_energy_eV": 0.4}}, "structure": {"cell": {"a": 11.38, "b": 13.171, "c": 4.144}, "sites": [["Ca", "2a", 0, 0, 0], ["Ca", "4g", 0.0888, 0.2518, 0], ["Ca", "4g", 0.175, 0.5145, 0], ["Ga", "4h", 0.1723, 0.7121, 0.5], ["As", "4g", 0.1613, 0.8185, 0], ["As", "4h", 0.019, 0.407, 0.5], ["As", "4h", 0.1561, 0.0976, 0.5]], "relaxed_in": "r²SCAN", "starting_structure": "a measured one from the Crystallography Open Database"}, "ground_state": {"method": "r²SCAN", "program": "our DFT code", "energy_above_hull_meV_per_atom": 0, "magnetic_order": "none"}, "notes_on_the_results": {"notes": ["Aligned by the mean electrostatic potential, HSE06's valence-band top lies 0.17 eV below r²SCAN's, and its conduction-band bottom 0.15 eV above r²SCAN's, whose gap is 0.37 eV with the supercell's settings. Unless it is said below, a deep level stays put while those edges move, so its depth changes by that edge's shift.", "The level (−1/−2) isn't settled: at a charge of −1, its hole might trap itself in so polar a crystal, and no distortion that would trap it was calculated. It isn't known whether the defect can turn positive.", "At a charge of −2, its 7 nearest As (at first 3.03 to 3.20 Å away) move about 0.05 Å outwards, its 2 nearest Ga (at first 3.33 Å away) move about 0.1 Å inwards, and its nearest Ca (at first 3.60 Å away) moves about 0.2 Å inwards.", "These further numbers aren't settled. A state at a charge of −1 isn't counted, since a carrier might trap itself more deeply. If it is counted, then by r²SCAN's own states, at 0, −1 and −2, (0/−1) lies 0.11 eV inside the valence band, and (−1/−2) lies 0.12 eV above the valence-band top. A carrier in a wide orbital is counted from its band edge there, and moves with it from r²SCAN to HSE06. The energy of so spread a hole depends on the cell. At its one k-point, the perfect crystal's highest filled level lies 0.25 eV below the valence-band top.", "These numbers aren't settled, and are only for information. With the Fermi level at the valence-band top, the formation energy came out at 1.70 eV or less at a charge of 0 and 1.72 eV or less at −1. A bound isn't a run's energy, but that of the next charge with a weakly bound carrier added.", "The remaining notes are on the crystal's structure and ground state.", "In r²SCAN, a gap as narrow as this crystal's is often half the real one, or less."], "on_the_method": {"known_error": "This sort of defect wasn't checked systematically, but donors' levels deeper than 0.1 eV were 0.4 eV from measured ones on average, and anion vacancies' 0.6 eV; formation energies were 0.5 eV off for Schottky and Frenkel pairs, nearly all in halides, and a like calculation of neutral oxygen vacancies was 0.8 eV off."}}, "run_times": {"this_property": ["Our DFT code, r²SCAN single point (26 atoms, 20 k-points): 24 s on 4 vCPUs (AMD EPYC).", "Our DFT code, HSE06 single point with band energies (26 atoms, 24 k-points, bands at 2 k-points): 5.7 min on 32 vCPUs (AMD EPYC).", "Our DFT code, r²SCAN single point with band energies (26 atoms, 32 k-points, bands at 4 k-points): 29 s on 4 vCPUs (AMD EPYC).", "Our DFT code, r²SCAN DFPT permittivity and Born charges with their ground state (26 atoms, 12 k-points): 6.8 min on 16 vCPUs (AMD EPYC).", "Our DFT code, r²SCAN DFPT Γ-point phonons with their ground state (26 atoms, 12 k-points): 34 min on 16 vCPUs (AMD EPYC).", "pydefect, finite-size charge corrections, 10 runs: 2 to 3 s each on 4 vCPUs (AMD EPYC), summing to 28 s.", "Its runs, timed or not, include those on the perfect crystal, and any on an element, but not those behind its hull of competing phases."]}}